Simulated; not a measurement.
{"formula": "La2SeS2", "space_group": "P-3m1", "property": "quasiparticle band gap", "method": {"name": "G₀W₀ from r²SCAN, without phonons or spin–orbit coupling, but for the values that name the coupling", "program": "dft", "known_error": "In our tests on 44 semiconductors without heavy atoms, none an oxide, G₀W₀ from r²SCAN missed the measured band gap by 0.15 eV on average, and was more often too wide."}, "notes": ["For the gap with spin–orbit coupling, each band edge is moved as the coupling moves it in r²SCAN.", "Excitons absorb light below this gap: by some tens of meV in a covalent semiconductor, by up to several tenths of an eV in an oxide, and by 1 to 4 eV where molecular ions or separate groups, such as NO₂⁻ or VO₄³⁻, hold them.", "The DFT code gives the quasiparticle levels, and our own scripts extrapolate them in plane waves and k-points and interpolate them onto a denser mesh of k-points."], "caution": "The crystal's structure or ground state is in some doubt; see the notes after the results.", "structure": {"cell": {"a": 4.666, "c": 7.375}, "sites": [["La", "2d", "1/3", "2/3", 0.2494], ["Se", "1a", 0, 0, 0], ["S", "2d", "1/3", "2/3", 0.6429]], "relaxed_in": "r²SCAN+rVV10", "starting_structure": "a calculated one, made by putting other elements into a structure from the Materials Project or the Crystallography Open Database and relaxing it with the learned potential PET-OMat"}, "values": {"quasiparticle_weight_at_valence_top": 0.77, "quasiparticle_weight_at_conduction_bottom": 0.79, "gap_between_the_same_states_in_r²SCAN_eV": 2.7, "gap_between_the_same_states_with_bare_exchange_eV": 9.6}, "ground_state": {"method": "r²SCAN+rVV10", "program": "dft", "energy_above_hull_meV_per_atom": 34, "band_gap_eV": 2.43, "magnetic_order": "none"}, "notes_on_the_results": {"notes": ["G₀W₀ starts from r²SCAN without rVV10, whose gap on this structure is 2.47 eV.", "Other k-points, in another valley or along a flat band, lie so near an edge in energy that whether the gap is direct is too close to tell. Taken at face value, the conduction band is 0.09 eV higher at K than at Γ.", "In r²SCAN+rVV10 the conduction-band bottom is at K, where G₀W₀'s band is too near its own bottom to tell which is lower.", "In r²SCAN, G₀W₀'s two edge states lie 0.23 eV farther apart than r²SCAN's own band edges.", "On 48 k-points, with the screening and the empty bands cut off at 100 eV, G₀W₀'s gap is an unconverged 3.47 eV. Extrapolating the mesh, from 24 and 48 points, changes that by +0.01 eV. Extrapolating the basis, by runs with harder PAW files and cutoffs of up to 260 eV on a coarser mesh, and by a remainder that is fitted to higher cutoffs in small cells, changes it by +0.16 eV. The numerical error is about ±0.06 eV, mostly from the basis.", "Spin–orbit coupling changes r²SCAN's gap by under 0.02 eV.", "The remaining notes are on the crystal's structure and ground state.", "The crystal lies 34 meV per atom above another structure of this formula, one from our own calculations in space group Pnma."]}, "run_times": {"this_property": ["G₀W₀@r²SCAN quasiparticle energies with their ground state, 6 runs (5 atoms): from 12 s (9 k-points, 341 bands, 100 eV screening cutoff) to 1.7 min (9 k-points, 1,349 bands, 260 eV screening cutoff) on 4 vCPUs (Intel Xeon), summing to 3.9 min.", "r²SCAN+rVV10 single point with band energies (5 atoms, 75 k-points, bands at 12 k-points): 13 s on 4 vCPUs (Intel Xeon).", "r²SCAN single point, 2 runs (5 atoms): 6 s (75 k-points) and 9 s (320 k-points) on 4 vCPUs (AMD EPYC).", "r²SCAN single point with band energies, 2 runs (5 atoms, 75 k-points): 6 s (bands at 7 k-points) and 8 s (bands at 69 k-points) on 4 vCPUs (AMD EPYC).", "r²SCAN+SOC single point with band energies (5 atoms, 75 k-points, with a search for the band edges over many further k-points): 7 s on 16 vCPUs (Intel Xeon).", "r²SCAN single point with band energies (5 atoms, 75 k-points, bands at 1 k-point): 7 s on 4 vCPUs (Intel Xeon).", "Together these used 21 vCPU-minutes."]}}